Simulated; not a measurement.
{"formula": "SmCd", "space_group": "Pm-3m", "property": "orbital make-up of the electronic states", "method": {"name": "r²SCAN, with Löwdin's projections of the states", "program": "our DFT code", "known_error": "In our tests on 61 crystals, our DFT code and VASP agreed within 0.05 eV on a centre and 1 point on a share nine times in ten, but another choice of orbitals often changes a share by 10 to 60% of itself, and typically moves a centre by 0.1 eV, or by 0.3 for an early metal's d and 0.7 for a metal's p."}, "notes": ["Our DFT code projects the states on free atoms' orbitals, made orthogonal by Löwdin's method, and our own script averages over energy, so counts and shares are approximate.", "A shell's centre is the mean energy of the middle 80% of its filled states, over all its element's atoms, and its marks are the means around their 10% and 90% points. Its count includes its share of the bonds, so a formally empty shell has one too.", "In our tests against measurement (in arXiv:1505.05245 and arXiv:2007.11150), r²SCAN put the d states of Zn and Cd 1.6 to 3.2 eV too high.", "Energies are from the Fermi level, and states are counted down to −17 eV. A shell may have gaps between its marks, so its centre is a mean and needn't be a level. Weight in a distant band can pull a mark far out, and the centre too.", "Densities of states are of both spins, and are converged to about 5%, except beside narrow peaks and in dips. Those at the Fermi level are averaged over about 0.1 eV, so beside a steep edge they take in its tail.", "The rest of the states lies in shells that aren't named, such as most elements' outer s, or in no orbital, as between the atoms. Most metals' empty p shells aren't projected on, so their neighbours' counts and shares take in part of that weight.", "The d shell of Sm is wide enough to take in part of the neighbours' states, so its weight in the filled states and at the Fermi level can be too high.", "The remaining notes are on the crystal's structure and ground state.", "Sm is calculated as trivalent, with its 4f electrons held in the core, so their moment and levels are left out. Its PAW file is pslibrary's, regenerated with an added f projector that was set by agreement with VASP."], "caution": "The crystal's structure or ground state is in some doubt; see the notes after the results.", "values": {"filled_shells": {"Sm 5d": {"electrons_per_atom": 2.6, "centre_eV": -1.44, "lower_mark_eV": -4.3, "upper_mark_eV": -0.1}, "Cd 4d": {"electrons_per_atom": 9.9, "centre_eV": -8.91, "lower_mark_eV": -9.0, "upper_mark_eV": -8.7}}, "states_at_the_fermi_level_per_eV_per_atom": 0.95, "mean_states_per_eV_per_atom_in_ranges_from_the_fermi_level": {"−1.5 to 0 eV": 0.79, "−0.3 to 0 eV": 1.07, "0 to 0.3 eV": 0.8, "0 to 1.5 eV": 0.74}, "shares_at_the_fermi_level_percent": {"Sm 5d": 76, "Cd 4d": 1, "the rest": 23}, "states_at_the_fermi_level_per_eV_per_atom_of_its_element": {"Sm 5d": 1.45, "Cd 4d": 0.016}}, "structure": {"cell": {"a": 3.792}, "sites": [["Sm", "1a", 0, 0, 0], ["Cd", "1b", 0.5, 0.5, 0.5]], "relaxed_in": "r²SCAN", "starting_structure": "a measured one from the Crystallography Open Database"}, "ground_state": {"method": "r²SCAN", "program": "our DFT code", "energy_above_hull_meV_per_atom": 0, "magnetic_order_without_4f_moments": "ferromagnetic"}, "notes_on_the_results": {"notes": ["Within 1.5 eV of the Fermi level the density of states, per eV and atom and averaged over about 0.1 eV, is highest (1.20) at the upper end of that range. Within 1.5 eV of the Fermi level it is lowest (0.55) at +0.60 eV.", "The remaining notes are on the crystal's structure and ground state.", "An estimate puts this formula's other structure higher. It rests on a stored DFT result in VASP's r²SCAN, shifted by a fit to the scale of our DFT code's r²SCAN. Only the shift depends on a structure that a learned potential relaxed.", "DFT often gives a metal weak moments, outside its 4f shells, that the real one lacks, so this one's may not be real."]}, "run_times": {"this_property": ["Our DFT code, r²SCAN single point with density of states, 2 runs (2 atoms, 17×17×17 k-mesh for the density of states, spin-polarised): 8 s (9×9×9 k-mesh) and 27 s (14×14×14 k-mesh) on 4 vCPUs (AMD EPYC)."]}}